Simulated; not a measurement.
{"formula": "K3B6O10Cl", "space_group": "R3m", "property": "Seebeck coefficient against doping and temperature", "of": {"carriers": "holes"}, "method": {"name": "Boltzmann equation at a constant relaxation time, on HSE06's bands with spin–orbit coupling", "program": "The DFT code and BoltzTraP2 26.3.1", "known_error": "In our only tests with gaps over 1 eV in r²SCAN, on three oxides and TiCoSb, whose gaps reach 2.2 eV, it fell short of all 14 measured coefficients, typically by a third. Our tests had bands that were fitted to HSE06's levels at fewer k-points."}, "notes": ["Each mass is that of one parabolic band with as many holes and the same conductivity or Seebeck coefficient.", "The values without an axis are for grains of all orientations side by side.", "While one sign of carrier conducts, the coefficient depends on how the relaxation time changes with energy, and not on its length. The second set of values has scattering in proportion to the density of states, which in doped crystals missed measurements by more, nearly always falling short, and sometimes had the wrong sign.", "Doping only moves the Fermi level in the static crystal's bands, which is crude at 10²¹ per cm³. Phonon drag and polarons are left out, and whether the crystal can be so doped or so heated isn't calculated.", "The remaining notes are on the crystal's structure and ground state.", "The gap in r²SCAN is typically 20 to 30% too narrow, by our tests."], "caution": "Some of these results are doubtful; see the notes after them.", "values": {"net_doping_per_cm3": [1e+18, 1e+19, 1e+20, 1e+21], "seebeck_coefficient_microvolt_per_K": {"300 K": [784, 585, 387, 189], "600 K": [848, 649, 451, 254], "900 K": [872, 673, 475, 276]}, "seebeck_coefficient_with_scattering_by_density_of_states_microvolt_per_K": {"300 K": [770, 572, 375, 193], "600 K": [860, 662, 464, 269], "900 K": [882, 683, 485, 286]}, "seebeck_coefficient_by_axis_microvolt_per_K": {"a": {"300 K": [794, 595, 397, 198], "600 K": [857, 658, 460, 263], "900 K": [878, 680, 481, 282]}, "c": {"300 K": [764, 565, 367, 170], "600 K": [824, 626, 427, 230], "900 K": [852, 654, 456, 257]}}, "conductivity_over_relaxation_time_1e18_per_ohm_m_s": {"300 K": [0.00089, 0.0089, 0.088, 0.79], "600 K": [0.00062, 0.0062, 0.062, 0.59], "900 K": [0.00054, 0.0054, 0.053, 0.52]}, "conductivity_over_relaxation_time_by_axis_1e18_per_ohm_m_s": {"a": {"300 K": [0.00089, 0.0089, 0.088, 0.81], "600 K": [0.00067, 0.0067, 0.067, 0.65], "900 K": [0.0006, 0.006, 0.06, 0.59]}, "c": {"300 K": [0.0009, 0.0089, 0.088, 0.75], "600 K": [0.00052, 0.0052, 0.052, 0.48], "900 K": [0.0004, 0.004, 0.04, 0.38]}}, "fermi_level_below_the_valence_band_top_eV": {"300 K": [-0.19, -0.13, -0.07, -0.01], "600 K": [-0.42, -0.3, -0.18, -0.06], "900 K": [-0.66, -0.49, -0.31, -0.12]}, "conductivity_mass_in_electron_masses": {"300 K": [32, 32, 32, 36], "600 K": [45, 45, 45, 48], "900 K": [53, 53, 53, 54]}, "seebeck_mass_in_electron_masses": {"300 K": [9.5, 9.4, 9.4, 8.8], "600 K": [7.8, 7.8, 7.7, 7.6], "900 K": [6.2, 6.2, 6.2, 6.0]}, "highest_power_factor_over_relaxation_time_1e10_W_per_m_K2_s": {"300 K": 2.8, "600 K": 3.8, "900 K": 4.0}, "doping_at_that_power_factor_per_cm3": {"300 K": 1e+21, "600 K": 1e+21, "900 K": 1e+21}, "seebeck_coefficient_at_that_power_factor_microvolt_per_K": {"300 K": 193, "600 K": 254, "900 K": 276}, "gap_of_these_bands_eV": 6.91}, "structure": {"cell": {"a": 10.073, "c": 8.86}, "sites": [["K", "9b", 0.1538, 0.8462, 0], ["B", "9b", 0.1506, 0.8494, 0.5538], ["B", "9b", 0.246, 0.754, 0.3354], ["O", "3a", 0, 0, 0.6601], ["O", "9b", 0.2228, 0.7772, 0.4925], ["O", "18c", 0.0994, 0.4319, 0.257], ["Cl", "3a", 0, 0, 0.2098]], "relaxed_in": "r²SCAN", "starting_structure": "a measured one from the Crystallography Open Database"}, "ground_state": {"method": "r²SCAN", "program": "dft", "energy_above_hull_meV_per_atom": 0, "magnetic_order": "none"}, "notes_on_the_results": {"notes": ["The holes are so heavy that they may hop rather than move in bands, which the calculation assumes.", "HSE06's levels were calculated at every k-point. A rough fit to them, from r²SCAN's bands, served only to choose the first of those k-points.", "The bands have a gap of 6.91 eV, against a gap of 6.09 eV in r²SCAN with spin–orbit coupling.", "Within 0.3 eV of their top, the valence bands have maxima at Γ (one valley), at Γ (one valley, 0.07 eV lower) and at Γ (one valley, 0.17 eV lower).", "The sums count the calculated bands' states within 1.2 eV of the band edges, with BoltzTraP2's limit on the Fermi function's argument (fd._FD_XMAX) set to 60. For the second set, our script finds the mean squared velocity at each energy in bins of 0.005 meV, on up to eight randomly shifted k-meshes.", "BoltzTraP2 interpolated the bands from 62 k-points that symmetry leaves distinct, and misses further points near the edges by about 1 meV. As a check, the sums were repeated with those further points in the interpolation, with other random shifts. That changes the given tables of Seebeck coefficients and conductivities by 1% or less, with a coefficient's size taken as at least 86 μV/K and at most 500.", "The highest power factor is sought among the dopings of 10¹⁷ to 10²¹ per cm³ that give the coefficient the carriers' own sign, and leave the Fermi level within 0.5 eV of the gap. At 600 and 900 K it is still rising at one of those limits."]}, "run_times": {"this_property": ["r²SCAN+SOC single point with band energies, 4 runs (20 atoms, 54 k-points): from 12 s (bands at 6 k-points) to 31 s (bands at 46 k-points) on 16 vCPUs (AMD EPYC), summing to 83 s.", "Gaussian-process model of a hybrid's correction to the bands, 4 runs: 1 to 2 s each on 4 vCPUs (AMD EPYC), summing to 6 s.", "HSE06+SOC single point with band energies, 3 runs (20 atoms, 3×3×3 k-mesh, light settings): from 4.2 min (bands at 12 k-points) to 5.8 min (bands at 18 k-points) on 16 vCPUs (AMD EPYC), summing to 15 min.", "HSE06+SOC single point with band energies (20 atoms, 3×3×3 k-mesh, bands at 86 k-points, light settings): 50 min on 16 vCPUs (Intel Xeon).", "BoltzTraP2, band interpolation and Boltzmann transport, 2 runs (20 atoms, 14 bands): 26 s (62 irreducible k-points) and 26 s (86 irreducible k-points) on 4 vCPUs (AMD EPYC).", "BoltzTraP2, band interpolation and search for valleys (20 atoms, 14 bands, 62 irreducible k-points): 4 s on 4 vCPUs (AMD EPYC).", "Together these used 18 vCPU-hours."]}}